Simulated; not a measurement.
{"material": "amorphous SiO₂/largely crystalline HfO₂ with an oxide layer of 50% Ga and 50% V", "family": "dipole layers between amorphous silica and largely crystalline hafnia", "design": {"dopant": "V", "codopant": "Ga", "share": 50}, "added_cations_1e14_per_cm2": {"Ga": 3.63, "V": 3.63}, "method": "Learned potentials made this structure. NEP89 quenched the two films, and PET-MAD relaxed them, and then, with every mass set to 25 u, melted the middle of the stack at 5000 K, held it at 3200 K for 4.5 ps, cooled it to 1400 K in 9 ps and then to 100 K, and relaxed it. r²SCAN at 500 eV (PAW, Γ point, dipole correction) then relaxed it for up to 12 steps, towards 0.12 eV/Å. Atoms tagged 0 stayed where the potentials put them, and those tagged 2 moved as one body. The undoped stacks' and crystalline oxides' values were calculated beforehand in the DFT code, with the same PAW files. A threshold shift is the vacuum step of a blank, which is the same stack with a layer of HfO₂, less this stack's.", "check_against_measurements": "This method missed its check: for six elements, differences between mean shifts were 0.32 V off, where 0.25 was allowed and predicting no change gives 0.44. That supports a large change's direction, and not its size. The other quantities are unchecked. No measured shift was compared for Ga. No measured shift was compared for V.", "limits": "There is no silicon channel, gate metal or fixed charge, and the layer was put at the interface by hand. The potentials have no explicit long-range electrostatics. PET-MAD's energies favour large dipoles more than r²SCAN's do, so it probably exaggerates differences between layers. The slab's free faces can set its gap. The melt's height is fixed by an assumed volume for each oxide, which the added thickness mostly repeats.", "note": "This is one small glass. Its step scatters from glass to glass by 0.6 to 1.2 V, depending on the layer, so only the mean of many is a prediction. A state's shares are as the DFT code divides it among the atoms, and another division would give other shares.", "zero_of_the_shifts": "The blank only adds HfO₂ to HfO₂, which should shift nothing, yet its vacuum step lies 0.26 ± 0.05 V from that of the stack with no layer, for an unknown cause. So the zero of these shifts is unsure by about that much, and those from the blank were mostly more negative than the measured ones. This layer's mean shift is negative from the blank and positive from the stack with no layer, so the calculation doesn't show which way it moves a threshold.", "threshold_shift_of_all_cells_V": {"mean": -0.063, "standard_error": 0.073, "cells": 124, "mean_from_the_stack_with_no_layer": 0.216}, "r2SCAN": {"vacuum_step_hafnia_less_silica_eV": -2.891, "slab_gap_eV": 2.408, "highest_filled_state_shares": {"O": 0.95, "Si": 0.03, "Hf": 0.0, "Ga": 0.02, "V": 0.0}, "lowest_empty_state_shares": {"O": 0.26, "Si": 0.0, "Hf": 0.05, "Ga": 0.0, "V": 0.69}, "threshold_shift_V": 1.231, "largest_force_left_eV_per_angstrom": 0.107, "dopants": {"Ga": {"effective_coordination_number": 3.61, "oxygen_bond_angstrom": 1.816, "share_of_its_oxygens_on_Si": 0.47, "share_of_its_oxygens_on_Hf": 0.47}, "V": {"effective_coordination_number": 3.61, "oxygen_bond_angstrom": 1.693, "share_of_its_oxygens_on_Si": 0.4, "share_of_its_oxygens_on_Hf": 0.33}}, "Si_O_Si_bridges": 41, "oxygens_on_one_Si": 14, "O_O_bonds": 0}, "structure_from_the_learned_potentials": {"cell_angstrom": [10.5, 10.5, 29.0], "elements": "O O O O O O Si O O O O Si O Si O O O O O O Si Si O O O Si O O Si Si O O Si O O O Si Si O O O Si O Si O Si O O O O O Si Si Si O O Si Si O Si O Si O Si O O O Si O O O Si O Hf Hf O O Hf O Hf Hf O O Hf O O Hf O O O O O Hf Hf Hf O O O O O O Hf O Hf O O O Hf O Hf O Hf Hf Hf O O Hf O O O O O O Hf O O O O O O O O Hf O O O Hf Hf O O Hf Hf O O O Ga O V O O V O O O O V V Ga Ga O O O Ga O O O O O", "tags": "011100101001001010101011100101000010110010110100011001110010010011011101122211221122222221111111222122221222111221111121211112221121122121222111111111111111111111111111", "positions_angstrom": [[5.513, 0.102, 5.406], [9.568, 0.551, 9.574], [0.283, 6.018, 12.548], [6.434, 7.048, 10.06], [1.048, 9.253, 6.169], [4.401, 6.578, 8.294], [4.338, 3.341, 9.542], [0.268, 1.223, 5.365], [8.326, 2.053, 11.177], [9.171, 1.807, 7.351], [7.974, 6.078, 5.236], [4.81, 1.338, 11.784], [6.774, 4.021, 6.215], [9.333, 6.546, 7.978], [8.241, 9.918, 11.638], [2.059, 8.61, 8.483], [10.002, 8.708, 13.274], [5.366, 3.629, 8.296], [9.066, 6.499, 9.582], [2.837, 3.448, 8.856], [5.182, 7.636, 9.229], [8.251, 4.642, 6.015], [4.421, 4.389, 10.827], [8.178, 6.975, 11.988], [5.799, 2.383, 12.497], [6.03, 10.327, 8.42], [4.247, 4.987, 6.252], [6.786, 0.324, 9.754], [10.263, 1.562, 8.503], [2.46, 8.668, 10.048], [8.074, 7.434, 7.424], [4.642, 2.486, 5.997], [9.298, 1.867, 5.731], [9.106, 3.44, 5.293], [0.762, 0.54, 12.732], [2.879, 0.58, 5.905], [8.232, 0.608, 10.528], [1.496, 6.089, 11.48], [4.71, 0.629, 7.879], [7.489, 8.835, 5.31], [3.311, 1.284, 12.432], [4.408, 0.924, 6.289], [1.552, 7.551, 10.797], [1.947, 0.896, 11.674], [7.22, 0.104, 7.366], [4.213, 4.996, 12.328], [5.75, 8.758, 8.183], [9.016, 5.047, 7.404], [2.831, 7.26, 6.349], [1.545, 2.255, 10.904], [2.164, 10.128, 10.67], [1.318, 0.357, 6.285], [1.547, 7.996, 7.076], [1.49, 3.429, 9.796], [2.862, 5.871, 12.298], [1.298, 4.907, 10.405], [7.268, 7.373, 5.99], [4.265, 6.544, 6.672], [5.276, 10.304, 11.93], [5.257, 3.793, 6.684], [1.049, 0.831, 7.822], [5.66, 6.912, 14.036], [5.643, 7.14, 6.03], [7.098, 10.354, 5.754], [4.588, 1.898, 10.24], [4.049, 8.286, 10.203], [0.276, 7.023, 7.358], [0.536, 9.838, 13.784], [5.457, 5.968, 12.713], [0.187, 3.052, 8.947], [8.124, 0.929, 5.093], [7.772, 6.24, 10.589], [1.974, 9.09, 13.895], [0.519, 1.984, 23.477], [0.52, 7.239, 23.475], [5.772, 3.137, 23.898], [8.698, 3.891, 16.272], [5.772, 3.478, 18.454], [9.273, 8.388, 23.9], [9.27, 9.824, 22.371], [0.502, 0.933, 19.756], [5.785, 7.277, 20.239], [2.264, 8.386, 23.901], [7.519, 7.24, 23.48], [7.519, 0.735, 21.89], [4.019, 0.734, 21.888], [2.27, 4.573, 22.378], [5.77, 8.388, 23.907], [9.27, 5.946, 23.848], [5.78, 4.69, 20.21], [9.16, 4.85, 20.153], [7.429, 4.964, 18.158], [5.535, 8.764, 18.835], [2.271, 9.239, 18.278], [7.534, 0.966, 19.76], [7.478, 2.339, 18.171], [7.523, 3.461, 22.083], [4.02, 5.986, 21.893], [0.523, 5.977, 21.895], [8.027, 10.169, 18.024], [0.521, 3.452, 22.086], [4.019, 7.237, 23.479], [5.767, 0.697, 23.845], [2.268, 9.822, 22.37], [3.845, 2.908, 18.458], [0.52, 8.701, 22.077], [2.272, 5.944, 23.849], [5.771, 4.577, 22.374], [1.564, 6.878, 15.506], [3.684, 1.26, 19.739], [7.994, 1.458, 15.462], [5.769, 9.825, 22.376], [9.273, 4.575, 22.377], [7.456, 6.226, 19.794], [4.85, 5.381, 17.915], [4.176, 7.254, 14.612], [1.885, 2.967, 17.834], [6.218, 9.914, 20.251], [2.268, 3.134, 23.906], [0.513, 4.518, 18.277], [4.02, 3.46, 22.089], [7.46, 4.708, 10.864], [2.341, 5.223, 20.171], [4.14, 6.04, 19.742], [9.311, 2.135, 19.873], [9.268, 0.694, 23.844], [4.02, 8.708, 22.09], [0.519, 0.727, 21.892], [5.683, 1.946, 19.874], [9.141, 7.29, 19.508], [7.518, 5.987, 21.896], [9.266, 10.111, 20.314], [9.118, 3.621, 18.4], [9.27, 3.136, 23.903], [5.768, 5.946, 23.848], [2.178, 10.142, 20.25], [7.52, 1.991, 23.473], [0.515, 6.02, 19.702], [7.519, 8.708, 22.089], [2.268, 0.692, 23.842], [4.019, 1.987, 23.474], [9.384, 0.599, 16.645], [1.866, 2.409, 19.991], [6.474, 8.261, 13.718], [9.05, 6.518, 14.59], [6.72, 9.392, 12.38], [4.038, 4.011, 13.638], [7.552, 3.128, 15.342], [10.37, 2.124, 17.495], [0.14, 9.926, 18.092], [2.641, 7.967, 15.086], [6.377, 6.024, 15.189], [4.243, 10.281, 18.494], [7.758, 3.652, 13.78], [4.152, 1.622, 15.003], [9.494, 7.04, 13.17], [4.173, 3.178, 15.183], [7.297, 3.278, 11.954], [9.264, 8.954, 18.865], [10.448, 10.384, 15.206], [2.747, 3.546, 16.128], [5.842, 3.403, 16.139], [6.308, 6.077, 16.938], [6.854, 7.544, 17.901], [2.912, 8.992, 16.444], [3.749, 7.808, 18.88], [2.067, 0.944, 18.099], [1.175, 7.615, 18.866]]}, "structure_after_r2SCAN": {"cell_angstrom": [10.5, 10.5, 29.0], "elements": "O O O O O O Si O O O O Si O Si O O O O O O Si Si O O O Si O O Si Si O O Si O O O Si Si O O O Si O Si O Si O O O O O Si Si Si O O Si Si O Si O Si O Si O O O Si O O O Si O Hf Hf O O Hf O Hf Hf O O Hf O O Hf O O O O O Hf Hf Hf O O O O O O Hf O Hf O O O Hf O Hf O Hf Hf Hf O O Hf O O O O O O Hf O O O O O O O O Hf O O O Hf Hf O O Hf Hf O O O Ga O V O O V O O O O V V Ga Ga O O O Ga O O O O O", "tags": "011100101001001010101011100101000010110010110100011001110010010011011101122211221122222221111111222122221222111221111121211112221121122121222111111111111111111111111111", "positions_angstrom": [[5.513, 0.102, 5.406], [9.594, 0.511, 9.545], [0.32, 6.076, 12.561], [6.454, 7.076, 10.056], [1.048, 9.253, 6.169], [4.401, 6.578, 8.294], [4.34, 3.366, 9.526], [0.268, 1.223, 5.365], [8.395, 2.066, 11.106], [9.171, 1.807, 7.351], [7.974, 6.078, 5.236], [4.846, 1.364, 11.783], [6.774, 4.021, 6.215], [9.333, 6.546, 7.978], [8.273, 9.935, 11.604], [2.059, 8.61, 8.483], [10.021, 8.775, 13.244], [5.366, 3.629, 8.296], [9.084, 6.519, 9.587], [2.837, 3.448, 8.856], [5.189, 7.637, 9.222], [8.251, 4.642, 6.015], [4.472, 4.462, 10.763], [8.195, 6.96, 12.0], [5.919, 2.339, 12.481], [6.03, 10.327, 8.42], [4.247, 4.987, 6.252], [6.788, 0.337, 9.753], [10.263, 1.562, 8.503], [2.486, 8.698, 10.035], [8.074, 7.434, 7.424], [4.642, 2.486, 5.997], [9.298, 1.867, 5.731], [9.106, 3.44, 5.293], [0.806, 0.576, 12.655], [2.879, 0.58, 5.905], [8.259, 0.61, 10.481], [1.514, 6.131, 11.461], [4.71, 0.629, 7.879], [7.489, 8.835, 5.31], [3.356, 1.335, 12.461], [4.408, 0.924, 6.289], [1.569, 7.608, 10.818], [2.022, 0.947, 11.64], [7.22, 0.104, 7.366], [4.285, 5.113, 12.232], [5.75, 8.758, 8.183], [9.016, 5.047, 7.404], [2.831, 7.26, 6.349], [1.609, 2.327, 10.927], [2.255, 10.185, 10.633], [1.318, 0.357, 6.285], [1.547, 7.996, 7.076], [1.492, 3.462, 9.791], [2.88, 5.883, 12.279], [1.299, 4.955, 10.381], [7.268, 7.373, 5.99], [4.265, 6.544, 6.672], [5.256, 10.31, 11.902], [5.257, 3.793, 6.684], [1.049, 0.831, 7.822], [5.733, 7.019, 13.944], [5.643, 7.14, 6.03], [7.098, 10.354, 5.754], [4.592, 1.945, 10.26], [4.062, 8.28, 10.205], [0.276, 7.023, 7.358], [0.617, 9.867, 13.692], [5.48, 6.155, 12.586], [0.18, 3.045, 8.98], [8.124, 0.929, 5.093], [7.785, 6.26, 10.572], [2.037, 9.07, 13.749], [0.938, 2.401, 23.331], [0.939, 7.656, 23.33], [6.191, 3.554, 23.753], [9.029, 4.168, 16.087], [6.154, 3.841, 18.319], [9.692, 8.805, 23.754], [9.69, 10.24, 22.226], [0.916, 1.315, 19.625], [6.218, 7.685, 20.055], [2.684, 8.803, 23.756], [7.938, 7.657, 23.335], [7.938, 1.151, 21.745], [4.438, 1.151, 21.743], [2.689, 4.99, 22.233], [6.189, 8.805, 23.762], [9.689, 6.363, 23.703], [6.202, 5.094, 20.074], [9.556, 5.229, 20.0], [7.83, 5.328, 17.985], [5.979, 9.162, 18.649], [2.692, 9.622, 18.127], [7.938, 1.352, 19.622], [7.87, 2.703, 18.045], [7.942, 3.878, 21.938], [4.439, 6.402, 21.748], [0.942, 6.394, 21.75], [8.416, 10.508, 17.929], [0.94, 3.868, 21.941], [4.438, 7.653, 23.334], [6.186, 1.113, 23.7], [2.688, 10.238, 22.224], [4.236, 3.286, 18.332], [0.939, 9.118, 21.931], [2.691, 6.361, 23.704], [6.19, 4.994, 22.229], [1.705, 7.064, 15.604], [4.095, 1.636, 19.585], [8.325, 1.689, 15.375], [6.188, 10.242, 22.23], [9.692, 4.992, 22.232], [7.862, 6.58, 19.636], [5.251, 5.745, 17.797], [4.263, 7.32, 14.581], [2.265, 3.334, 17.695], [6.606, 10.312, 20.102], [2.687, 3.55, 23.761], [0.905, 4.894, 18.133], [4.439, 3.876, 21.944], [7.452, 4.727, 10.815], [2.756, 5.621, 20.03], [4.552, 6.452, 19.584], [9.727, 2.514, 19.699], [9.688, 1.111, 23.698], [4.44, 9.125, 21.945], [0.938, 1.144, 21.746], [6.085, 2.334, 19.747], [9.537, 7.659, 19.361], [7.938, 6.404, 21.75], [9.683, 10.492, 20.182], [9.521, 3.984, 18.199], [9.689, 3.553, 23.758], [6.187, 6.363, 23.702], [2.607, 10.534, 20.12], [7.939, 2.407, 23.327], [0.922, 6.391, 19.556], [7.938, 9.125, 21.944], [2.687, 1.108, 23.697], [4.438, 2.403, 23.329], [9.753, 0.906, 16.533], [2.269, 2.789, 19.85], [6.544, 8.379, 13.704], [9.12, 6.629, 14.605], [6.736, 9.458, 12.314], [4.285, 4.095, 13.519], [7.847, 3.343, 15.244], [10.77, 2.482, 17.308], [0.554, 10.316, 17.982], [2.763, 8.102, 15.026], [6.483, 6.108, 15.055], [4.652, 10.662, 18.318], [7.906, 3.794, 13.651], [4.427, 1.773, 14.97], [9.525, 7.1, 13.152], [4.514, 3.336, 15.076], [7.36, 3.279, 11.876], [9.71, 9.317, 18.749], [10.674, 10.463, 15.144], [3.118, 3.826, 15.988], [6.162, 3.571, 16.051], [6.702, 6.42, 16.768], [7.242, 7.908, 17.673], [3.105, 9.27, 16.259], [4.186, 8.204, 18.689], [2.475, 1.314, 17.966], [1.581, 8.021, 18.793]]}, "run_times": ["melt and quench of 2 cells with the learned potential PET-MAD, 64 runs (168 atoms): 2,579 to 6,578 s each on 4 vCPUs (AMD EPYC, Intel Xeon).", "r²SCAN relaxation, 128 runs (168 atoms): 126 to 1,663 s each on 16 vCPUs (AMD EPYC, Intel Xeon).", "HSE06 single point, 4 runs (168 atoms): 616 to 1,709 s each on 16 vCPUs (AMD EPYC, Intel Xeon)."]}